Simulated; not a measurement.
{"formula": "C2H5N9O", "space_group": "P2_1/c", "property": "orbital make-up of the electronic states", "method": {"name": "r²SCAN+rVV10, with Löwdin's projections of the states", "program": "our DFT code", "known_error": "In our tests on 61 crystals, our DFT code and VASP agreed within 0.05 eV on a centre and 1 point on a share nine times in ten, but another choice of orbitals often changes a share by 10 to 60% of itself, and typically moves a centre by 0.1 eV, or by 0.3 for an early metal's d and 0.7 for a metal's p."}, "notes": ["Our DFT code projects the states on free atoms' orbitals, made orthogonal by Löwdin's method, and our own script averages over energy, so counts and shares are approximate.", "A shell's centre is the mean energy of the middle 80% of its filled states, over all its element's atoms, and its marks are the means around their 10% and 90% points. Its count includes its share of the bonds, so a formally empty shell has one too.", "Energies are from the valence-band top, and states are counted down to −12 eV. A shell may have gaps between its marks, so its centre is a mean and needn't be a level. Weight in a distant band can pull a mark far out, and the centre too.", "The shares of the highest filled and the lowest empty state are means over any states that are degenerate with them. Those within 0.3 eV can differ, since a flatter band nearby can outweigh that state.", "The rest of the states lies in shells that aren't named, such as most elements' outer s, or in no orbital, as between the atoms.", "The remaining notes are on the crystal's structure and ground state.", "In a crystal of molecules, the gap in r²SCAN+rVV10 was typically 35 to 45% narrower than by G₀W₀ in our tests."], "caution": "Some of these results are doubtful; see the notes after them.", "values": {"filled_shells": {"C 2p": {"electrons_per_atom": 1.9, "centre_eV": -6.39, "lower_mark_eV": -11.1, "upper_mark_eV": -1.9}, "H 1s": {"electrons_per_atom": 0.4, "centre_eV": -8.15, "lower_mark_eV": -10.7, "upper_mark_eV": -4.9}, "O 2p": {"electrons_per_atom": 5.0, "centre_eV": -3.91, "lower_mark_eV": -7.8, "upper_mark_eV": -1.6}, "N 2p": {"electrons_per_atom": 3.2, "centre_eV": -4.7, "lower_mark_eV": -10.1, "upper_mark_eV": -1.3}}, "shares_within_0.3_eV_of_the_valence_band_top_percent": {"N 2p": 94, "C 2p": 4, "O 2p": 1, "the rest": 1}, "shares_within_0.3_eV_of_the_conduction_band_bottom_percent": {"N 2p": 90, "C 2p": 5, "the rest": 5}, "shares_of_the_highest_filled_state_percent": {"N 2p": 94, "C 2p": 5, "the rest": 1}, "shares_of_the_lowest_empty_state_percent": {"N 2p": 90, "C 2p": 4, "the rest": 6}}, "structure": {"cell": {"a": 9.255, "b": 10.466, "c": 6.559, "beta": 90.31}, "sites": [["C", "4e", 0.1594, 0.1317, 0.4359], ["C", "4e", 0.3307, 0.5236, 0.8289], ["H", "4e", 0.1235, 0.561, 0.9372], ["H", "4e", 0.1368, 0.6413, 0.3759], ["H", "4e", 0.2851, 0.5689, 0.3211], ["H", "4e", 0.3136, 0.7324, 0.8007], ["H", "4e", 0.3432, 0.2502, 0.3563], ["O", "4e", 0.2265, 0.6456, 0.2981], ["N", "4e", 0.0305, 0.1664, 0.5048], ["N", "4e", 0.0337, 0.2049, 1.0128], ["N", "4e", 0.1562, 0.1603, 0.955], ["N", "4e", 0.1982, 0.0093, 0.3995], ["N", "4e", 0.2382, 0.2376, 0.406], ["N", "4e", 0.3722, 0.6437, 0.7903], ["N", "4e", 0.4383, 0.056, 0.2877], ["N", "4e", 0.454, 0.0198, 0.7773], ["N", "4e", 0.4914, 0.1382, 0.7767]], "relaxed_in": "r²SCAN+rVV10", "starting_structure": "a measured one from the Crystallography Open Database"}, "ground_state": {"method": "r²SCAN+rVV10", "program": "our DFT code", "energy_above_hull_meV_per_atom": 263, "magnetic_order": "none"}, "notes_on_the_results": {"notes": ["What a shell has below the lowest energy that is counted, as in the 2s bands of N, O and F, is left out, so its count can be short. That limit may run through a band here, so the marks and centres of C 2p, H 1s and N 2p may depend on it.", "The remaining notes are on the crystal's structure and ground state.", "Its volume ends 5% smaller than in the measured structure from which it began. The calculation leaves out thermal and zero-point expansion."]}, "run_times": {"this_property": ["Our DFT code, r²SCAN+rVV10 single point with density of states (68 atoms, 36 k-points, 324-point k-mesh for the density of states): 2.8 min on 16 vCPUs (Intel Xeon)."]}}